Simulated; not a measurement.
{"subject": "Segregation of Ni in place of Al to the coincidence interface of Al3Sc(111) with O-terminated α-quartz SiO2(0001)", "series": ["Guests in place of Al at the coincidence interface of Al3Sc(111) with O-terminated α-quartz SiO2(0001), in which the guest changes", "Ni in place of Al at the interfaces of Al3Sc (L12), in which the other material or the faces that meet changes"], "method": "Plane-wave PAW r²SCAN, at a cutoff of 540 eV, with no spin–orbit coupling, zero-point energy or entropy. The periodic cell has 148 sites and one guest for every 0.87 nm² of the interface, 10.0 Å from its images. Its size is fixed, and its second interface, whose atoms are held, is 15.5 Å away across the Al3Sc. The learned potential PET-MAD proposed forms at the interface from 76 starts. r²SCAN relaxed 7 of those forms, mostly the likeliest to be lowest. The perfect crystal, in a cell of 108 sites, was searched likewise. Throughout, the perfect crystal included, the guest replaces one Al atom. It may prefer another sort of site, which isn't compared here. A guest beside a vacancy wasn't tried, and a large one may lie lower there. Nor was it tried on the sites of the SiO2 or inside that, where it may lie lower. Relaxations ran to 0.015 eV/Å, looser than the program's default, on 4 k-points with a Gaussian smearing of 0.25 eV. Each energy is a single point on 27 k-points, at a smearing of 0.15 eV, with a search for lower electronic states, extrapolated to no smearing. In those the program solves a few k-points and interpolates to the rest, which isn't its default, and the search's trials take a coarser mesh. The other cells' meshes are about as dense. The other methods are such single points on r²SCAN's lowest structures, scaled to their own volume of Al3Sc: PBEsol (510 eV, lengths × 0.9961) and RPBE (510 eV, lengths × 1.0128). Neighbours are an element's atoms up to 1.25 times as far as its nearest. A Bader charge is left out where the program warned that the basins are ill-defined. A segregation energy is a form's energy less that of the guest's lowest form in the perfect crystal, so a negative one means that the interface binds it. Whether the guest would dissolve or precipitate isn't tested.", "known_errors": "In our tests on 6 cases at interfaces, twice the area moved the lowest segregation energy by 0.04 eV on average (8% of the mean size, and at most 0.11 eV), and the change in the work of separation by 0.07 eV on average (8% of the mean size, and at most 0.18 eV). Harder searches on other potentials found a form over 0.05 eV lower, in the bulk or at the interface, in none of 20 random cases, and on the faces in 4 of 20. None of those tests had a compound wire or SiO2. ", "lab_check": "Too few measurements could be compared to pass or fail our segregation energies at interfaces. Against the only one, a loosely measured enthalpy at Al's interface with Al₂O₃, r²SCAN bound the guest too weakly, by 57% of the measured size.", "clean_interface": {"method": "r²SCAN", "surface_cells_of_wire_and_partner": [3, 4], "angle_between_their_shortest_lattice_vectors_deg": 30.0, "wire_strain_percent": 0, "partner_principal_strains_percent": [1.7, 1.7], "wire_thickness_A": 15.5, "partner_thickness_A": 10.6, "wire_atoms_in_a_full_layer": 12, "wire_atoms_added_at_the_interface": 8, "wires_outer_layers": [{"atoms": 8, "spacing_from_the_partners_first_layer_A": 1.27}], "pairs_across_the_interface": {"Al-O": {"shortest_A": 1.75, "within_2.24_A": {"pairs_per_nm2": 10.4, "mean_A": 1.86}}, "Al-Si": {"shortest_A": 2.98}, "Sc-O": {"shortest_A": 2.05, "within_2.83_A": {"pairs_per_nm2": 6.9, "mean_A": 2.21}}, "Sc-Si": {"shortest_A": 3.06, "within_3.37_A": {"pairs_per_nm2": 2.3, "mean_A": 3.07}}}, "parted_face": "The faces keep the interface's own arrangement or number of atoms, so they aren't both perfect.", "work_of_parting_one_layer_within_the_wire_J_m2": 2.08, "bonds_that_the_partners_bare_face_formed_A": {"O-O": [1.46, 1.61, 1.62]}, "partner": "Every layer of it has distorted, by 0.23 to 0.9 Å.", "found_by": "learned potentials' searches over translations and the number of the wire's formula units, with the lowest forms relaxed in r²SCAN. The orientation and termination were chosen, and the interface was kept sharp."}, "in_the_perfect_crystal": [{"form": "in place of Al", "r²SCAN": {"site_without_the_guest": {"neighbours": "4 Sc at a mean 2.89 Å and 8 Al at a mean 2.89 Å", "Voronoi_volume_A3": 17.1}, "guest_to_neighbours_A": {"Al": [2.77, 2.77, 2.77, 2.77, 2.77, 2.77, 2.77, 2.77], "Sc": [2.92, 2.92, 2.92, 2.92]}, "guest_Voronoi_volume_A3": 15.8, "largest_move_of_the_host_A": 0.12, "guest_Bader_charge_e": -1.16}}], "at_the_interface": [{"form": "off its site, 1.6 Å from the plane, with one Al site left empty 3.4 Å away", "such_places_per_nm2": 1.15, "r²SCAN": {"site_without_the_guest": {"neighbours": "1 O at a mean 1.89 Å and 3 Al at a mean 2.69 Å", "Voronoi_volume_A3": 19.0}, "guest_off_that_site_A": 3.4, "guest_to_neighbours_A": {"Al": [2.27, 2.34, 2.34, 2.35, 2.38, 2.39]}, "guest_Voronoi_volume_A3": 14.4, "largest_move_of_the_host_A": 0.66, "guest_Bader_charge_e": -3.62, "segregation_energy_eV": -1.32}}, {"form": "in place of Al, 1.4 Å from the plane", "such_places_per_nm2": 1.15, "r²SCAN": {"site_without_the_guest": {"neighbours": "1 O at a mean 1.94 Å and 4 Al at a mean 2.71 Å", "Voronoi_volume_A3": 16.2}, "guest_off_that_site_A": 0.82, "guest_to_neighbours_A": {"Al": [2.33, 2.34, 2.38, 2.59], "Sc": [2.4, 2.5]}, "guest_Voronoi_volume_A3": 15.3, "largest_move_of_the_host_A": 0.66, "segregation_energy_eV": -0.21}}, {"form": "in place of Al, 3.0 Å from the plane", "such_places_per_nm2": 1.15, "r²SCAN": {"site_without_the_guest": {"neighbours": "6 Al at a mean 2.87 Å and 4 Sc at a mean 2.90 Å", "Voronoi_volume_A3": 18.5}, "guest_to_neighbours_A": {"Sc": [2.55, 2.75, 2.92, 2.96], "Al": [2.56, 2.64, 2.65, 2.66, 2.78, 2.85]}, "guest_Voronoi_volume_A3": 15.4, "largest_move_of_the_host_A": 0.54, "segregation_energy_eV": -0.17}}, {"form": "in place of Al, 2.9 Å from the plane", "such_places_per_nm2": 1.15, "r²SCAN": {"site_without_the_guest": {"neighbours": "8 Al at a mean 2.90 Å and 3 Sc at a mean 2.96 Å", "Voronoi_volume_A3": 18.4}, "guest_to_neighbours_A": {"Al": [2.39, 2.59, 2.64, 2.68, 2.76, 2.89, 2.93, 2.94], "Sc": [2.8, 3.12, 3.2]}, "guest_Voronoi_volume_A3": 15.9, "largest_move_of_the_host_A": 0.31, "segregation_energy_eV": -0.1}}, {"form": "off its site, 2.0 Å from the plane, with one Al site (the tightest) left empty 1.6 Å away", "such_places_per_nm2": 1.15, "r²SCAN": {"site_without_the_guest": {"neighbours": "2 O at a mean 1.86 Å", "Voronoi_volume_A3": 15.4}, "guest_off_that_site_A": 1.6, "guest_to_neighbours_A": {"Al": [2.26, 2.26, 2.28, 2.29, 2.68], "Sc": [2.88, 3.38, 3.39, 3.44, 3.48], "O": [3.1, 3.39, 3.75]}, "guest_Voronoi_volume_A3": 14.7, "largest_move_of_the_host_A": 0.55, "segregation_energy_eV": 0.07}}, {"form": "in place of Al, 2.9 Å from the plane (the roomiest site)", "such_places_per_nm2": 1.15, "r²SCAN": {"site_without_the_guest": {"neighbours": "6 Al at a mean 2.95 Å and 4 Sc at a mean 2.92 Å", "Voronoi_volume_A3": 20.9}, "guest_off_that_site_A": 0.4, "guest_to_neighbours_A": {"Al": [2.61, 2.68, 2.69, 2.71, 2.77, 2.82], "Sc": [2.83, 2.84, 2.84, 2.98]}, "guest_Voronoi_volume_A3": 17.6, "largest_move_of_the_host_A": 0.3, "guest_Bader_charge_e": -1.49, "segregation_energy_eV": 0.54}}], "lowest_form": {"segregation_energy_eV": {"r²SCAN": -1.32, "PBEsol": -1.03, "RPBE": -1.12}, "agreement": "The methods agree on the sign. In r²SCAN, PBEsol and RPBE the interface binds the guest. They span 0.29 eV, or 22% of the largest."}, "cohesion": {"method": "The cell is parted between its two materials by 13 Å of vacuum, with a dipole correction, and relaxed. The change in the work of separation is the guest's energy on the faces less that in its lowest form at the interface (Rice and Wang's measure), so a positive one strengthens it and a negative one embrittles it. This is ideal brittle parting, with no plasticity, and it matters only as far as the guest gathers there. r²SCAN relaxed 4 of the potential's forms on the faces. The two materials stay joined at the cell's second interface.", "lab_check": "This sort missed its lab check, of the sign of a guest's effect on adhesion. With the guest in the lowest form that counted on either face, r²SCAN (in some cases r²SCAN+rVV10) had the right sign in 12 of 13 cases where it lowers a measured adhesion, and in 6 of 11 where it raises one (3 of 11 before we found values on oxides' faces unsound, and stopped counting them). With the guest kept on the wire's face those were 9 of 13 and 9 of 11. Most of the measurements are loose, and a bare face can be far more reactive than a real one.", "doubts": ["The bare oxygen-rich face is far more reactive than a real one, and the lowest way of pairing its oxygens wasn't searched for.", "Some of these results are doubtful; see the notes after them."], "with_the_guest_on_the_face_of_the_wire": {"form": "0.8 Å beneath the outermost plane of the face of Al3Sc, though open to the vacuum, with one Al site left empty 3.3 Å away", "r²SCAN": {"site_without_the_guest": {"neighbours": "5 Al at a mean 2.80 Å and 2 Sc at a mean 2.92 Å"}, "guest_off_that_site_A": 3.32, "guest_to_neighbours_A": {"Al": [2.27, 2.39, 2.4, 2.49, 2.51, 2.58]}, "largest_move_of_the_host_A": 0.33, "guest_Bader_charge_e": -2.72, "change_in_work_function_eV": 0.13, "segregation_energy_eV": -0.06}, "change_in_work_of_separation_eV_per_guest": {"r²SCAN": 1.26, "PBEsol": 1.07, "RPBE": 1.13}, "at_this_coverage": {"r²SCAN": {"J_m2": 0.23, "percent_of_the_clean_work": 3.9}}, "agreement": "The methods agree on the sign. In r²SCAN, PBEsol and RPBE it raises the work of this parting, which may not be the easiest. They span 0.19 eV, or 15% of the largest."}, "with_the_guest_on_the_face_of_the_other_material": "No value is given. That parting may be the easier one.", "notes_on_the_results": {"doubts": ["In r²SCAN, PBEsol and RPBE, on the faces, the cell without the guest is magnetic, and the guest can change its moments.", "The clean Al3Sc parts more easily within itself, so this isn't where the joint would break, and its own atoms may also gain by staying on the other face.", "So its faces are metastable, and the value of a guest that disturbs them is unsure by up to about 3.8 eV."]}}, "structure": {"about": "The lowest form at the interface, relaxed in r²SCAN, in Å, from the guest outwards. The interface is normal to z.", "cell": [[8.669, 5.005, 0.0], [-8.669, 5.005, 0.0], [-0.989, 0.614, 26.076]], "atoms": "Ni 0.00 0.00 0.00; Al -0.01 1.56 -1.64; Al -1.49 -1.06 -1.45; Al 1.55 -1.09 -1.38; Al -1.78 0.82 1.29; Al 0.59 2.03 1.10; Al 0.18 -2.10 1.13; O -0.80 2.21 2.36; O -1.38 -2.38 2.08; Sc 2.85 1.45 -1.42; Sc -2.86 1.44 -1.54; O 1.34 -2.34 2.44; O -2.59 -0.08 2.59; O 2.15 2.38 1.99; Sc -0.03 -3.53 -1.54; Si -1.76 -1.28 3.24; O -0.47 -0.69 4.00; O 2.00 0.27 3.59; Al 1.44 0.63 -3.87; Al -1.48 0.64 -3.92; Al -0.03 -1.86 -3.85; Al 1.40 3.94 -1.54; Si 3.00 1.40 3.03; Al -1.50 3.98 -1.56; Al -4.24 1.74 0.63; Al -4.34 -1.07 -1.32; Al 4.35 -1.05 -1.34; Si 0.83 -0.05 4.68; Al -0.16 4.81 0.63; Si -1.45 3.54 3.07; O 4.31 0.89 2.26; Sc -0.03 3.13 -3.94; Si 2.40 -3.34 3.04; Sc 2.85 -1.88 -3.85; Sc -2.92 -1.85 -3.86; O -2.62 -2.21 4.24; O 0.42 1.35 5.40; O -2.89 3.10 3.64; Al 2.87 3.14 -3.84; O -5.32 1.05 1.85; Al 4.30 0.63 -3.83; Al -4.39 0.61 -3.85; O 3.44 2.32 4.29; O 3.33 -2.68 4.17; O 1.35 -1.12 5.78; O -0.61 4.27 4.25; Al 5.74 1.44 -1.54; Al -5.83 1.38 -1.53; Sc 5.96 1.23 1.31; Sc -6.11 -0.77 1.07; Sc -0.04 -0.21 -6.25; Al 1.41 2.27 -6.22; O 0.51 -3.68 5.69; Al -1.49 2.29 -6.26; Al 2.85 -0.22 -6.21; Si -3.96 2.83 4.82; Si -3.94 -2.26 5.15; Al -2.93 -0.22 -6.23; Al 1.40 -2.72 -6.22; Al -1.49 -2.71 -6.23; Si 0.93 2.44 6.48; O -3.41 1.74 5.87; O 1.38 3.84 5.82; Si 0.91 -2.41 6.65; O -4.23 -0.79 5.72; O 4.41 -0.78 5.58; Al 5.73 -1.86 -3.87; O 7.10 -0.36 1.87; O -2.13 -0.13 7.18; Si -3.59 0.34 6.67; O 2.22 1.84 7.22; O -6.94 0.28 3.61; O -0.39 -2.05 7.54; Al 4.30 2.29 -6.21; Al 4.29 -2.73 -6.21; O -0.25 2.76 7.54; Al 7.17 0.62 -3.87; Al -7.25 0.61 -3.89; O 5.08 1.67 6.30; O 2.15 -2.77 7.63; Si 5.01 0.13 6.77; Sc 5.73 -0.21 -6.23; Si -1.44 -1.08 8.29; Sc -5.82 -0.23 -6.22; Al -0.06 1.43 -8.61; Al 1.36 -1.05 -8.58; Al -1.51 -1.06 -8.62; O 4.04 0.11 8.07; Si 2.95 1.23 8.51; Sc 2.82 1.42 -8.56; Si -1.33 3.74 8.23; O -4.61 0.48 7.90; Sc -2.94 1.45 -8.59; Sc -0.06 -3.55 -8.59; Si -7.93 -0.05 4.85; O -0.72 -0.09 9.35; Al 1.37 3.93 -8.58; O -2.54 -1.99 9.02; Al 4.28 -1.06 -8.54; O 1.85 0.50 9.44; O 6.46 -0.46 7.14; Al 2.83 -3.58 -8.54; Al -4.38 -1.08 -8.57; O -2.29 2.76 9.08; Si 0.47 0.54 10.23; O 3.60 2.42 9.35; O -0.60 4.88 9.11; Al 5.73 1.45 -8.61; Si -5.68 1.37 8.71; Al 8.62 -0.22 -6.25; O 0.19 -2.89 10.50; Si -3.77 -1.96 10.08; Al -1.52 0.59 -10.97; O -4.82 2.32 9.72; O 0.00 1.90 10.97; Al -0.05 -1.86 -10.98; Si -3.34 2.64 10.29; Al 1.43 0.58 -11.04; Al 7.16 -1.05 -8.61; Sc 2.79 -1.95 -10.82; O -4.05 -0.48 10.60; Sc -0.07 3.03 -11.03; Al 2.82 3.10 -10.83; Sc -2.97 -1.86 -11.07; O 0.65 -0.41 11.59; O -6.71 0.43 9.53; Al 4.30 0.57 -10.89; Al -4.42 0.62 -10.85; Al 1.36 -4.44 -10.89; O -2.83 1.58 11.51; O -3.37 -2.94 11.34; Al 0.31 -2.19 12.16; O 0.30 4.72 11.53; O 5.42 -1.04 11.23; Al 5.67 -1.89 -10.99; Al 0.40 2.96 12.39; Sc -1.14 0.46 12.70; Al -4.05 0.20 12.25; Si -8.23 0.59 10.11; Al 1.93 0.24 12.92; Al 7.12 0.62 -10.96; Al -2.35 -2.17 12.74; Al -2.64 2.98 12.83; Sc 4.72 0.42 12.61; Al 3.11 -2.24 12.95; Al 2.95 2.77 12.96; Sc -6.81 0.33 12.97; Al 7.71 0.46 12.97"}, "run_times": ["relaxations with the learned potential PET-MAD, which propose the guest's sites, 3 runs (108 to 148 atoms): 79 to 629 s each on 16 vCPUs (AMD EPYC).", "r²SCAN relaxation, 15 runs (108 to 148 atoms): 58 to 1,498 s each on 8 vCPUs (AMD EPYC, AMD EPYC 9755, Intel Xeon 6975P-C, Intel Xeon Platinum 8259CL).", "r²SCAN single point, with a search for lower electronic states, in the DFT code (108 atoms): 312 s on 8 vCPUs (AMD EPYC).", "r²SCAN single point, with a search for lower electronic states, in the DFT code (108 atoms): 300 s on 16 vCPUs (AMD EPYC 9755).", "PBEsol stresses of the perfect crystal, for its lattice, in the DFT code (4 atoms): 5 s on 16 vCPUs (AMD EPYC).", "PBEsol single point, with a search for lower electronic states, in the DFT code, 2 runs (108 atoms): 97 to 146 s each on 8 vCPUs (AMD EPYC).", "RPBE stresses of the perfect crystal, for its lattice, in the DFT code (4 atoms): 5 s on 16 vCPUs (AMD EPYC).", "RPBE single point, with a search for lower electronic states, in the DFT code, 2 runs (108 atoms): 125 to 171 s each on 8 vCPUs (AMD EPYC).", "r²SCAN single point, with a search for lower electronic states, in the DFT code, 2 runs (148 atoms): 32 to 56 s each on one H200.", "r²SCAN single point, with a search for lower electronic states, in the DFT code, 7 runs (148 atoms): 25 to 103 s each on one H100.", "PBEsol single point, with a search for lower electronic states, in the DFT code, 2 runs (148 atoms): 20 to 37 s each on one H100.", "PBEsol single point, with a search for lower electronic states, in the DFT code, 2 runs (148 atoms): 16 to 32 s each on one H200.", "RPBE single point, with a search for lower electronic states, in the DFT code, 2 runs (148 atoms): 23 to 41 s each on one H100.", "RPBE single point, with a search for lower electronic states, in the DFT code, 2 runs (148 atoms): 18 to 41 s each on one H200.", "r²SCAN relaxation (148 atoms): 34 s on one H200.", "r²SCAN relaxation, 6 runs (148 atoms): 24 to 34 s each on one H100."]}